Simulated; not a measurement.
{"formula": "Pd12Cu6In", "space_group": "R-3", "property": "relaxed structure and formation energy", "method": {"name": "r²SCAN", "program": "dft", "known_error": "On alloys and other crystals with few anions or none in our tests, it missed measured formation enthalpies by 0.05 eV per atom and volumes by 1.5% on average. Its competing phases and elements may have used any of our builds. Put on one zero, their energies agreed within 0.13 meV per atom in nine of ten, but about one magnetic run in fifty ended in another state."}, "notes": ["A learned potential took the relaxation's first steps, and DFT finished it. No distortion of lower symmetry was looked for, except any that an order of spins or orbitals brings, so the crystal may be unstable against one.", "The hull is built from a list of measured and predicted phases of these elements, in the same method. Most of those were relaxed by a learned potential and then loosely by DFT, which in a few left the potential's cell as it was.", "In our tests the cohesive energies of 22 transition metals missed by 0.4 eV per atom on average, and a compound carries its elements' errors in proportion.", "The states at the Fermi level are averaged over about 0.1 eV.", "A label such as Pd1 counts that element's sites, in the structure's order.", "The formation energy is relative to fcc Pd (ferromagnetic in r²SCAN, unlike the real metal; the moments lower that metal by about 10 meV per Pd atom), fcc Cu and tetragonal In.", "Our list of phases has no other structure of this formula, so none was compared."], "values": {"formation_energy_eV_per_atom": -0.157, "energy_above_hull_meV_per_atom": 31, "cohesive_energy_eV_per_atom": 4.1, "band_gap_eV": 0.0, "states_at_fermi_level_per_eV_per_atom": 0.63, "unenhanced_sommerfeld_coefficient_mJ_per_K2_per_mol_of_atoms": 1.5, "density_g_per_cm3": 10.93, "volume_Å3_per_atom": 14.18, "magnetic_order": "none", "dimensions_of_bonding": 3, "is_polar": false, "nearest_neighbours_Å": {"Pd–Cu": 2.65, "Pd–Pd": 2.65, "Pd–In": 2.77}, "neighbours": {"Pd1": "7 Pd at 2.65 to 2.82 Å, 4 Cu at 2.65 to 2.77 Å and 1 In at 2.77 Å [cuboctahedron]", "Pd2": "6 Pd at 2.65 to 2.82 Å, 5 Cu at 2.67 to 2.71 Å and 1 In at 2.77 Å [cuboctahedron]", "Cu": "9 Pd at 2.65 to 2.77 Å and 3 Cu (2 at 2.71 and 1 at 2.74 Å) [cuboctahedron]", "In": "12 Pd at 2.77 Å [cuboctahedron]"}, "shortest_distances_of_other_pairs_Å": {"Cu–In": 3.82}, "lowest_mixture_of_other_formulas": [{"formula": "PdCu", "space_group": "Pm-3m", "share_of_atoms": 0.632, "formation_energy_eV_per_atom": -0.124, "structure_is_from": "the Materials Project"}, {"formula": "Pd8In", "space_group": "I4/mmm", "share_of_atoms": 0.237, "formation_energy_eV_per_atom": -0.231, "structure_is_from": "Alexandria"}, {"formula": "Pd4In", "space_group": "I4/m", "share_of_atoms": 0.132, "formation_energy_eV_per_atom": -0.414, "structure_is_from": "our own calculations"}], "energy_above_that_mixture_meV_per_atom": 31}, "structure": {"cell": {"a": 11.832, "c": 6.665}, "sites": [["Pd", "18f", 0.0123, 0.1422, 0.6621], ["Pd", "18f", 0.0646, 0.5594, 0.6718], ["Cu", "18f", 0.0336, 0.2801, 0.3288], ["In", "3a", 0, 0, 0]], "relaxed_in": "r²SCAN", "before_relaxation": {"source": "a calculated one from the Alexandria database", "space_group": "R-3", "cell": {"a": 11.969, "c": 6.755}, "sites": [["Pd", "18f", 0.0125, 0.1421, 0.6623], ["Pd", "18f", 0.0648, 0.5596, 0.6713], ["Cu", "18f", 0.0337, 0.2799, 0.3293], ["In", "3a", 0, 0, 0]]}}, "notes_on_the_results": {"notes": ["The relaxed crystal is itself among the listed phases, one from Alexandria.", "No lower state came from starting with parallel or opposed spins."]}, "run_times": {"relaxation_and_ground_state": ["The learned potential PET-MAD, first guess at the structure, which DFT may not use (19 atoms): 14 s on 4 vCPUs (AMD EPYC).", "r²SCAN single point, 2 runs (19 atoms): 50 s (135 k-points, light settings) and 58 s (32 k-points, spin-polarised) on 4 vCPUs (Intel Xeon).", "r²SCAN single point, 10 runs: from 9 s (19 atoms, 160 k-points, light settings) to 48 s (38 atoms, 80 k-points, spin-polarised, light settings) on 16 vCPUs (Intel Xeon), summing to 4.6 min.", "r²SCAN relaxation (19 atoms, 175 k-points, 4 steps): 22 s on 16 vCPUs (Intel Xeon).", "r²SCAN single point with band energies (19 atoms, 200 k-points, bands at 154 k-points): 31 s on 16 vCPUs (Intel Xeon).", "Together these used 96 vCPU-minutes."]}}